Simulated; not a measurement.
{"series": "Core levels of the products of the adsorption of GeH4 on the bare (100) faces of group IV", "what_changes": "the crystal", "about": "These values are gathered from the members' own records, and the series may have further members that aren't given here. A pair of members is compared in the methods that have both. The methods disagree on it if two put it in opposite orders, each by more than any stated margin, and it's otherwise too close to tell if one is within that margin. Signs are counted likewise. A percentage is null where the mean size is within the margin. Agreement between methods doesn't show that they're right.", "quantities": [{"quantity": "Ge 3d5/2 binding energy from the clean face's vacuum level, in eV", "methods_and_checks": ["Plane-wave PAW DFT in VASP 6.6.1, as the difference of total energies with and without a core hole, corrected on a surface for the hole's periodic images. Each functional takes the same structure, which r²SCAN+rVV10 in our DFT code relaxed, mostly from a learned potential's proposal. Each element's binding energies are tied to one measured line, so the functionals' agreement on their size shows little, and it's their changes between members that test them. The runs have a frozen core, and on our test molecules r²SCAN's 2p shifts of Al, Si, P and S were on average 6 to 7% larger than all-electron PySCF's, by up to 0.6 eV, and some metals' were off by as large a share or more. A small shift whose initial- and final-state parts nearly cancel can be off by a larger one. A member with unlike atoms of an element gives the sort that its note names. Unless the quantity names an element, that atom can be of another element from one member to the next, as the one that binds comes first. Outside metals each face has its own zero, its vacuum level, so a change of binding energy between faces includes that of their potentials, and spectra wouldn't show it as it stands. Members can differ in their site and coverage, and their own records have the known errors."], "members": [{"member": "bare Si(100), with buckled dimers (p(2×2))", "note": "3d5/2 of Ge in GeH3, bonded to 3 H, and to Si of the surface; its own record has a doubt; its sort is unchecked against measurements", "r²SCAN": 35.08, "HSE06": 35.11, "PBEsol": 35.01}, {"member": "bare Ge(100), with buckled dimers (p(2×2))", "note": "3d5/2 of Ge in GeH3, bonded to 3 H, and to Ge of the surface; its own record has a doubt; its sort is unchecked against measurements", "r²SCAN": 34.82, "HSE06": 34.84, "PBEsol": 34.74}], "agreement": {"margin": 0.1, "all methods": {"on_each_member's_sign": {"agree": 2, "disagree": 0}, "on_each_pair's_order": {"agree": 1, "disagree": 0}}, "HSE06 against r²SCAN": {"on_each_member's_sign": {"agree": 2, "disagree": 0}, "on_each_pair's_order": {"agree": 1, "disagree": 0}, "mean_difference": 0.025, "mean_absolute_difference_as_percent_of_the_mean_size": 0.1, "mean_absolute_difference_in_changes_between_members_as_percent_of_their_mean_size": 3.8}, "PBEsol against r²SCAN": {"on_each_member's_sign": {"agree": 2, "disagree": 0}, "on_each_pair's_order": {"agree": 1, "disagree": 0}, "mean_difference": -0.075, "mean_absolute_difference_as_percent_of_the_mean_size": 0.2, "mean_absolute_difference_in_changes_between_members_as_percent_of_their_mean_size": 3.8}}}, {"quantity": "shift from free GeH4's Ge bonded to 4 H, in eV", "methods_and_checks": ["Plane-wave PAW DFT in VASP 6.6.1, as the difference of total energies with and without a core hole, corrected on a surface for the hole's periodic images. Each functional takes the same structure, which r²SCAN+rVV10 in our DFT code relaxed, mostly from a learned potential's proposal. Each element's binding energies are tied to one measured line, so the functionals' agreement on their size shows little, and it's their changes between members that test them. The runs have a frozen core, and on our test molecules r²SCAN's 2p shifts of Al, Si, P and S were on average 6 to 7% larger than all-electron PySCF's, by up to 0.6 eV, and some metals' were off by as large a share or more. A small shift whose initial- and final-state parts nearly cancel can be off by a larger one. A member with unlike atoms of an element gives the sort that its note names. Unless the quantity names an element, that atom can be of another element from one member to the next, as the one that binds comes first. Outside metals each face has its own zero, its vacuum level, so a change of binding energy between faces includes that of their potentials, and spectra wouldn't show it as it stands. Members can differ in their site and coverage, and their own records have the known errors."], "members": [{"member": "bare Si(100), with buckled dimers (p(2×2))", "note": "3d5/2 of Ge in GeH3, bonded to 3 H, and to Si of the surface; counted from free GeH4's Ge bonded to 4 H; its own record has a doubt; its sort is unchecked against measurements", "r²SCAN": -1.77, "HSE06": -1.74, "PBEsol": -1.84}, {"member": "bare Ge(100), with buckled dimers (p(2×2))", "note": "3d5/2 of Ge in GeH3, bonded to 3 H, and to Ge of the surface; counted from free GeH4's Ge bonded to 4 H; its own record has a doubt; its sort is unchecked against measurements", "r²SCAN": -2.03, "HSE06": -2.01, "PBEsol": -2.11}], "agreement": {"margin": 0.1, "all methods": {"on_each_member's_sign": {"agree": 2, "disagree": 0}, "on_each_pair's_order": {"agree": 1, "disagree": 0}}, "HSE06 against r²SCAN": {"on_each_member's_sign": {"agree": 2, "disagree": 0}, "on_each_pair's_order": {"agree": 1, "disagree": 0}, "mean_difference": 0.025, "mean_absolute_difference_as_percent_of_the_mean_size": 1.3, "mean_absolute_difference_in_changes_between_members_as_percent_of_their_mean_size": 3.8}, "PBEsol against r²SCAN": {"on_each_member's_sign": {"agree": 2, "disagree": 0}, "on_each_pair's_order": {"agree": 1, "disagree": 0}, "mean_difference": -0.075, "mean_absolute_difference_as_percent_of_the_mean_size": 3.9, "mean_absolute_difference_in_changes_between_members_as_percent_of_their_mean_size": 3.8}}}, {"quantity": "shift from the substrate's own line, of a surface atom that the species has changed, in eV", "methods_and_checks": ["Plane-wave PAW DFT in VASP 6.6.1, as the difference of total energies with and without a core hole, corrected on a surface for the hole's periodic images. Each functional takes the same structure, which r²SCAN+rVV10 in our DFT code relaxed, mostly from a learned potential's proposal. Each element's binding energies are tied to one measured line, so the functionals' agreement on their size shows little, and it's their changes between members that test them. The runs have a frozen core, and on our test molecules r²SCAN's 2p shifts of Al, Si, P and S were on average 6 to 7% larger than all-electron PySCF's, by up to 0.6 eV, and some metals' were off by as large a share or more. A small shift whose initial- and final-state parts nearly cancel can be off by a larger one. A member with unlike atoms of an element gives the sort that its note names. Unless the quantity names an element, that atom can be of another element from one member to the next, as the one that binds comes first. Outside metals each face has its own zero, its vacuum level, so a change of binding energy between faces includes that of their potentials, and spectra wouldn't show it as it stands. Members can differ in their site and coverage, and their own records have the known errors."], "members": [{"member": "bare Si(100), with buckled dimers (p(2×2))", "note": "2p3/2 of surface Si bonded to 3 Si, and to Ge of the species; its own record has a doubt; its sort is unchecked against measurements", "r²SCAN": 0.26, "HSE06": 0.29, "PBEsol": 0.24}, {"member": "bare Ge(100), with buckled dimers (p(2×2))", "note": "3d5/2 of surface Ge bonded to 3 Ge, and to Ge of the species; its own record has a doubt; its sort is unchecked against measurements", "r²SCAN": 0.22, "HSE06": 0.27, "PBEsol": 0.18}], "agreement": {"margin": 0.1, "all methods": {"on_each_member's_sign": {"agree": 2, "disagree": 0}, "on_each_pair's_order": {"agree": 0, "disagree": 0, "too_close_to_tell": 1}}, "HSE06 against r²SCAN": {"on_each_member's_sign": {"agree": 2, "disagree": 0}, "on_each_pair's_order": {"agree": 0, "disagree": 0, "too_close_to_tell": 1}, "mean_difference": 0.04, "mean_absolute_difference_as_percent_of_the_mean_size": 16.7, "mean_absolute_difference_in_changes_between_members_as_percent_of_their_mean_size": null}, "PBEsol against r²SCAN": {"on_each_member's_sign": {"agree": 2, "disagree": 0}, "on_each_pair's_order": {"agree": 0, "disagree": 0, "too_close_to_tell": 1}, "mean_difference": -0.03, "mean_absolute_difference_as_percent_of_the_mean_size": 12.5, "mean_absolute_difference_in_changes_between_members_as_percent_of_their_mean_size": null}}}]}